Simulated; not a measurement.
{"formula": "LaZrSe3", "space_group": "C2/m", "property": "relaxed structure and formation energy", "method": {"name": "r²SCAN+rVV10", "program": "dft"}, "notes": ["A learned potential took the relaxation's first steps, and DFT finished it. No distortion of lower symmetry was looked for, except any that an order of spins or orbitals brings, so the crystal may be unstable against one.", "The hull is built from a list of measured and predicted phases of these elements, in the same method. Most of those were relaxed by a learned potential and then loosely by DFT, which in a few left the potential's cell as it was.", "In our tests the cohesive energies of 22 transition metals missed by 0.4 eV per atom on average, and a compound carries its elements' errors in proportion.", "The states at the Fermi level are averaged over about 0.1 eV.", "A label such as Se1 counts that element's sites, in the structure's order.", "Our list of phases has no other structure of this formula, so none was compared.", "r²SCAN+rVV10 can give a metal moments that are too large, or that the real one lacks, and can choose the wrong order."], "caution": "Some of these results are doubtful; see the notes after them.", "structure": {"cell": {"a": 14.746, "b": 3.953, "c": 10.878, "beta": 125.57}, "sites": [["La", "4i", 0.0852, 0, 0.4128], ["Zr", "4i", 0.2536, 0, 0.8705], ["Se", "4i", 0.109, 0, 0.9485], ["Se", "4i", 0.3283, 0, 0.6938], ["Se", "4i", 0.3883, 0, 0.3337]], "relaxed_in": "r²SCAN+rVV10", "before_relaxation": {"source": "a calculated one from the Alexandria database", "space_group": "C2/m", "cell": {"a": 14.918, "b": 3.941, "c": 10.978, "beta": 125.59}, "sites": [["La", "4i", 0.0859, 0, 0.4138], ["Zr", "4i", 0.2506, 0, 0.866], ["Se", "4i", 0.1108, 0, 0.9488], ["Se", "4i", 0.3279, 0, 0.6942], ["Se", "4i", 0.3906, 0, 0.3364]]}}, "values": {"formation_energy_eV_per_atom": -1.891, "energy_above_hull_meV_per_atom": 110, "cohesive_energy_eV_per_atom": 5.55, "band_gap_eV": 0.0, "states_at_fermi_level_per_eV_per_atom": 0.34, "unenhanced_sommerfeld_coefficient_mJ_per_K2_per_mol_of_atoms": 0.81, "density_g_per_cm3": 6.02, "volume_Å3_per_atom": 25.78, "magnetic_order": "antiferromagnetic", "kind_of_order_is_decided_in_this_method": false, "net_moment_μB_per_formula_unit": 0.0, "dimensions_of_bonding": 3, "is_polar": false, "nearest_neighbours_Å": {"Zr–Se": 2.69, "La–Se": 2.93}, "neighbours": {"La": "8 Se at 2.93 to 3.25 Å and 3 La (1 at 3.93 and 2 at 3.95 Å)", "Zr": "6 Se at 2.69 to 2.79 Å and 2 Zr at 3.49 Å [ZrSe₆ octahedron, angles 82 to 100°]", "Se1": "3 Zr (2 at 2.69 and 1 at 2.71 Å) and 1 La at 3.25 Å", "Se2": "1 Zr at 2.72 Å and 3 La (2 at 2.93 and 1 at 3.07 Å)", "Se3": "2 Zr at 2.79 Å (90° apart) and 4 La (2 at 3.19 and 2 at 3.23 Å)"}, "lowest_mixture_of_other_formulas": [{"formula": "La2ZrSe5", "space_group": "Pnma", "share_of_atoms": 0.8, "formation_energy_eV_per_atom": -2.102, "structure_is_from": "the Materials Project"}, {"formula": "ZrSe", "space_group": "P-6m2", "share_of_atoms": 0.2, "formation_energy_eV_per_atom": -1.592, "structure_is_from": "the Materials Project"}], "energy_above_that_mixture_meV_per_atom": 110}, "notes_on_the_results": {"notes": ["Through its 8 Se, La shares faces with 3 La and 2 Zr, edges with 4 La, and corners with 8 Zr. Through its 6 Se, Zr shares faces with 2 La, edges with 4 Zr, and corners with 8 La.", "The formation energy is relative to double hcp La, ω-Zr (lower in r²SCAN+rVV10 than its usual form) and trigonal Se.", "The magnetic order is undecided, since the lowest states are too close to rank with confidence."], "on_the_method": {"known_error": "On compounds with a large volume per atom in our tests, it missed measured formation enthalpies by 0.06 eV per atom and volumes by 1.7% on average. Its competing phases and elements may have used any of our builds. Put on one zero, their energies agreed within 0.13 meV per atom in nine of ten, but about one magnetic run in fifty ended in another state."}}, "run_times": {"relaxation_and_ground_state": ["The learned potential PET-MAD, first guess at the structure, which DFT may not use (10 atoms): 14 s on 4 vCPUs (AMD EPYC).", "r²SCAN+rVV10 single point, 2 runs (10 atoms): 15 s (40 k-points, spin-polarised) and 20 s (135 k-points, light settings) on 4 vCPUs (Intel Xeon).", "r²SCAN+rVV10 single point, 19 runs (spin-polarised): from 9 s (20 atoms, 80 k-points, light settings) to 3.9 min (40 atoms, 160 k-points) on 16 vCPUs, summing to 13 min.", "r²SCAN+rVV10 relaxation, 2 runs (spin-polarised): 31 s (10 atoms, 144 k-points, 6 steps) and 4.1 min (40 atoms, 45 k-points, 7 steps) on 16 vCPUs (Intel Xeon).", "r²SCAN+rVV10 single point (10 atoms, 135 k-points, spin-polarised, light settings): 53 s on 16 vCPUs (Intel Xeon).", "r²SCAN+rVV10 single point with band energies (20 atoms, 320 k-points, bands at 125 k-points, spin-polarised): 4.1 min on 16 vCPUs (Intel Xeon).", "Together these used 6.0 vCPU-hours."]}}